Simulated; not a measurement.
{"formula": "La3Ag2In", "space_group": "P-3m1", "property": "relaxed structure and formation energy", "method": {"name": "r²SCAN", "program": "dft", "known_error": "On alloys and other crystals with few anions or none in our tests, it missed measured formation enthalpies by 0.05 eV per atom and volumes by 1.5% on average. Its competing phases and elements may have used any of our builds. Put on one zero, their energies agreed within 0.13 meV per atom in nine of ten, but about one magnetic run in fifty ended in another state."}, "notes": ["A learned potential took the relaxation's first steps, and DFT finished it. No distortion of lower symmetry was looked for, except any that an order of spins or orbitals brings, so the crystal may be unstable against one.", "The hull is built from a list of measured and predicted phases of these elements, in the same method. Most of those were relaxed by a learned potential and then loosely by DFT, which in a few left the potential's cell as it was.", "In our tests the cohesive energies of 22 transition metals missed by 0.4 eV per atom on average, and a compound carries its elements' errors in proportion.", "The states at the Fermi level are averaged over about 0.1 eV.", "A label such as La1 counts that element's sites, in the structure's order.", "The formation energy is relative to double hcp La, fcc Ag and tetragonal In."], "caution": "Some of these results are doubtful; see the notes after them.", "values": {"formation_energy_eV_per_atom": -0.387, "energy_above_hull_meV_per_atom": 16, "cohesive_energy_eV_per_atom": 3.71, "band_gap_eV": 0.0, "states_at_fermi_level_per_eV_per_atom": 0.81, "unenhanced_sommerfeld_coefficient_mJ_per_K2_per_mol_of_atoms": 1.9, "density_g_per_cm3": 7.13, "volume_Å3_per_atom": 29.02, "magnetic_order": "ferromagnetic", "kind_of_order_is_decided_in_this_method": false, "net_moment_μB_per_formula_unit": 0.4, "dimensions_of_bonding": 3, "is_polar": false, "nearest_neighbours_Å": {"La–Ag": 3.25, "La–In": 3.36}, "neighbours": {"La1": "5 Ag (1 at 3.25, 3 at 3.30 and 1 at 3.46 Å), 3 In at 3.36 Å and 6 La (3 at 3.88 and 3 at 3.95 Å)", "La2": "7 Ag (4 at 3.31 and 3 at 3.43 Å), 1 In at 3.41 Å and 6 La (3 at 3.73 and 3 at 3.88 Å)", "La3": "4 Ag (1 at 3.31 and 3 at 3.34 Å), 4 In at 3.39 Å and 6 La (3 at 3.83 and 3 at 3.95 Å)", "Ag1": "8 La (2 at 3.25 and 6 at 3.31 Å) [cube]", "Ag2 and Ag3": "8 La at 3.30 to 3.46 Å", "In": "8 La (3 at 3.36, 4 at 3.39 and 1 at 3.41 Å)"}, "shortest_distances_of_other_pairs_Å": {"Ag–In": 3.79, "Ag–Ag": 3.92}, "lowest_mixture_of_other_formulas": [{"formula": "La5In3", "space_group": "I4/mcm", "share_of_atoms": 0.444, "formation_energy_eV_per_atom": -0.547, "structure_is_by_analogy": true}, {"formula": "LaAg2", "space_group": "Imma", "share_of_atoms": 0.333, "formation_energy_eV_per_atom": -0.3, "structure_is_from": "the Materials Project"}, {"formula": "LaAg", "space_group": "Pnma", "share_of_atoms": 0.222, "formation_energy_eV_per_atom": -0.268, "structure_is_by_analogy": true}], "energy_above_that_mixture_meV_per_atom": 16}, "structure": {"cell": {"a": 5.474, "c": 13.419}, "sites": [["La", "2c", 0, 0, 0.2422], ["La", "2d", "1/3", "2/3", 0.0741], ["La", "2d", "1/3", "2/3", 0.5808], ["Ag", "1a", 0, 0, 0], ["Ag", "1b", 0, 0, 0.5], ["Ag", "2d", "1/3", "2/3", 0.8274], ["In", "2d", "1/3", "2/3", 0.3279]], "relaxed_in": "r²SCAN", "before_relaxation": {"source": "a calculated one from the Alexandria database", "space_group": "P-3m1", "cell": {"a": 5.48, "c": 13.437}, "sites": [["La", "2c", 0, 0, 0.2429], ["La", "2d", "1/3", "2/3", 0.0748], ["La", "2d", "1/3", "2/3", 0.5808], ["Ag", "1a", 0, 0, 0], ["Ag", "1b", 0, 0, 0.5], ["Ag", "2d", "1/3", "2/3", 0.8264], ["In", "2d", "1/3", "2/3", 0.3282]]}}, "notes_on_the_results": {"notes": ["Another structure of this formula, one from Alexandria in space group P4/mmm, lies 1 meV per atom above the crystal, which counts as a tie, and has nearly the same volume.", "The magnetic order is undecided, since the lowest states are too close to rank with confidence. DFT often gives a metal weak moments that the real one lacks, so this one's may not be real."]}, "run_times": {"relaxation_and_ground_state": ["The learned potential PET-MAD, first guess at the structure, which DFT may not use (12 atoms): 10 s on 4 vCPUs (Intel Xeon).", "r²SCAN single point, 11 runs (12 atoms): from 24 s (36 k-points, spin-polarised) to 2.8 min (144 k-points, spin-polarised, light settings) on 4 vCPUs (Intel Xeon), summing to 13 min.", "r²SCAN single point (12 atoms, 243 k-points, spin-polarised): 11 s on 16 vCPUs (AMD EPYC).", "r²SCAN relaxation (12 atoms, 144 k-points, spin-polarised, 4 steps): 22 s on 16 vCPUs (Intel Xeon).", "r²SCAN single point with band energies (12 atoms, 243 k-points, bands at 69 k-points, spin-polarised): 40 s on 16 vCPUs (Intel Xeon).", "Together these used 72 vCPU-minutes."]}}